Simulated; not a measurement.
{"formula": "ZnAlSbTe", "space_group": "R3m", "property": "point defect", "of": {"defect": "C on Sb's site"}, "method": {"name": "r²SCAN+rVV10 supercell at one k-point, searched from several starting structures in PBEsol, corrected for its size, and set against HSE06's band edges", "program": "VASP 6.6.1, with our DFT code for the band edges and the permittivity, and pydefect 0.10.1 for the correction", "known_error": "Twenty-four acceptors' levels were 0.26 eV from measured ones on average, and mostly too deep; formation energies were 0.5 eV off for Schottky and Frenkel pairs, nearly all in halides, and a like calculation of neutral oxygen vacancies was 0.8 eV off."}, "notes": ["Charges from +1 to −1 were calculated, in a supercell of 48 atoms whose images lie 11.5 Å apart. There, at one mean-value k-point, away from Γ, VASP relaxed eight defect structures with PBEsol, and then, with r²SCAN+rVV10, the best at each charge that the defect held. A relaxation stops, often at its first step in the second functional, once it is predicted to gain under 4 meV more in the first or 8 meV in the second, and that gain is counted. One that runs out of steps may have up to 50 meV left. The size correction (after Kumagai and Oba) uses a static permittivity of 11.0 to 11.2 by axis.", "Only the nearest neighbours are listed, so longer bonds may be left out.", "The remaining notes are on the crystal's structure and ground state.", "The gap in r²SCAN+rVV10 is typically 20 to 30% too narrow, by our tests.", "With spin–orbit coupling a gap in r²SCAN+rVV10 is usually too narrow, so it needn't be nearer the real one than the gap without."], "structure": {"cell": {"a": 4.33, "c": 21.197}, "sites": [["Zn", "3a", 0, 0, 0], ["Al", "3a", 0, 0, 0.4969], ["Sb", "3a", 0, 0, 0.1229], ["Te", "3a", 0, 0, 0.6225]], "relaxed_in": "r²SCAN+rVV10", "starting_structure": "a calculated one from the Alexandria database"}, "values": {"host_band_gap_eV": 2.05, "stable_charges": [0, -1], "transition_levels": [{"charges": "0/-1", "above_valence_band_eV": 0.05, "below_conduction_band_eV": 2.0, "kind": "shallow acceptor"}], "formation_energy_with_fermi_level_at_valence_band_top_eV": {"0": 2.5, "-1": 2.56}, "formation_energy_with_fermi_level_in_mid_gap_eV": 1.53, "growth_for_these_energies": {"favours_the_defect": "most", "chemical_potentials_from_elements_at_0_K_eV": {"C": 0.0, "Sb": -0.08}, "in_equilibrium_with": ["the phases into which the crystal would decompose, in its place", "elemental C", "solid AlSb from the Materials Project", "solid Al₄C₃ from the Materials Project"]}}, "ground_state": {"method": "r²SCAN+rVV10", "program": "our DFT code", "energy_above_hull_meV_per_atom": 9, "magnetic_order": "none"}, "notes_on_the_results": {"notes": ["Aligned by the mean electrostatic potential, HSE06's valence-band top lies 0.22 eV below r²SCAN+rVV10's, and its conduction-band bottom 0.21 eV above r²SCAN+rVV10's, whose gap is 1.63 eV with the supercell's settings. These values leave out spin–orbit coupling, which narrows the ground state's gap by 0.22 eV. Unless it is said below, a deep level stays put while those edges move, so its depth changes by that edge's shift.", "The level (0/−1) is shallow: no deeper state of its hole was found by a search that began in PBEsol, and a hydrogen-like model with a calculated band mass of 0.49 free-electron masses binds it by roughly 0.054 eV.", "At a charge of −1, it has 3 Al at 2.01 Å and 1 Zn at 2.05 Å, where Sb had 1 Zn at 2.60 Å and 3 Al at 2.64 Å.", "These energies put the crystal 9 meV per atom above its competing phases of other formulas, which is within the functional's error, so it is taken as level with them, which narrows the chemical potentials' range or fixes them."]}, "run_times": {"this_property": ["Our DFT code, r²SCAN single point, 2 runs (4 atoms): 4 s (108 k-points) and 7 s (392 k-points) on 4 vCPUs (Intel Xeon 6975P-C).", "Our DFT code, r²SCAN single point with band energies, 3 runs (4 atoms): from 6 s (196 k-points, bands at 4 k-points) to 7 s (108 k-points, bands at 9 k-points) on 4 vCPUs, summing to 20 s.", "Our DFT code, HSE06 single point (4 atoms, 108 k-points): 27 s on 16 vCPUs (AMD EPYC).", "Our DFT code, r²SCAN DFPT Γ-point phonons, permittivity and Born charges with their ground state (4 atoms, 196 k-points, further k-points of its own for the field's response): 30 s on 16 vCPUs (AMD EPYC).", "pydefect, finite-size charge corrections, 7 runs: 2 to 3 s each on 4 vCPUs (AMD EPYC), summing to 15 s.", "Its runs, timed or not, include those on the perfect crystal, and any on an element, but not those behind its hull of competing phases."]}}